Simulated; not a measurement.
{"formula": "Cs2Mn(SO4)2·6H2O", "space_group": "P2_1/c", "property": "relaxed structure and formation energy", "method": {"name": "r²SCAN+U (U = 1.7 eV on Mn)", "program": "dft", "known_error": "On oxides and halides with a U in our tests, it missed measured formation enthalpies by 0.03 eV per atom and volumes by 1% on average. Its competing phases and elements may have used any of our builds. Put on one zero, their energies agreed within 0.13 meV per atom in nine of ten, but about one magnetic run in fifty ended in another state."}, "notes": ["The hull is built from a list of measured and predicted phases of these elements, in the same method. Most of those were relaxed by a learned potential and then loosely by DFT, which in a few left the potential's cell as it was.", "The energies of the metals with a U, and of O₂, F₂ and Cl₂, each have a shift that is fitted to measured formation enthalpies.", "The formation energy leaves out zero-point energy, which matters with so much hydrogen.", "A label such as H1 counts that element's sites, in the structure's order.", "The formation energy is relative to bcc Cs, Mn's fitted energy, H₂ molecules, orthorhombic S₈ and O₂'s fitted energy.", "Our list of phases has no other structure of this formula, so none was compared.", "In our tests on oxides of divalent Mn or Ni, the gap in r²SCAN with a U was mostly too narrow, by up to 1.8 eV.", "r²SCAN+U can choose the wrong magnetic order, or give one to a crystal that really has none."], "caution": "Some of these results are doubtful; see the notes after them.", "structure": {"cell": {"a": 6.388, "b": 12.946, "c": 9.388, "beta": 107.11}, "sites": [["Cs", "4e", 0.3546, 0.1441, 0.6324], ["Mn", "2a", 0, 0, 0], ["H", "4e", 0.0247, 0.6867, 0.6576], ["H", "4e", 0.079, 0.6011, 0.7814], ["H", "4e", 0.0899, 0.1312, 0.2426], ["H", "4e", 0.3182, 0.6442, 0.5205], ["H", "4e", 0.321, 0.1023, 0.219], ["H", "4e", 0.3443, 0.5661, 0.4014], ["S", "4e", 0.2612, 0.6441, 0.1025], ["O", "4e", 0.0013, 0.1138, 0.8237], ["O", "4e", 0.0613, 0.6811, 0.1376], ["O", "4e", 0.1649, 0.1149, 0.1683], ["O", "4e", 0.2007, 0.5783, 0.9681], ["O", "4e", 0.304, 0.5704, 0.4943], ["O", "4e", 0.3919, 0.7338, 0.08], ["O", "4e", 0.3977, 0.5821, 0.2299]], "relaxed_in": "r²SCAN+U (U = 1.7 eV on Mn)", "before_relaxation": {"source": "a calculated one from the Materials Project", "space_group": "P2_1/c", "cell": {"a": 6.343, "b": 12.901, "c": 9.335, "beta": 107.28}, "sites": [["Cs", "4e", 0.3564, 0.1436, 0.6336], ["Mn", "2a", 0, 0, 0], ["H", "4e", 0.0235, 0.6871, 0.6578], ["H", "4e", 0.0787, 0.6005, 0.7831], ["H", "4e", 0.0877, 0.1328, 0.2425], ["H", "4e", 0.3203, 0.6441, 0.5221], ["H", "4e", 0.3216, 0.1035, 0.2179], ["H", "4e", 0.3492, 0.5645, 0.4037], ["S", "4e", 0.2604, 0.6446, 0.1031], ["O", "4e", 0.0008, 0.1135, 0.8234], ["O", "4e", 0.0602, 0.6819, 0.1388], ["O", "4e", 0.1633, 0.1156, 0.1678], ["O", "4e", 0.1981, 0.5779, 0.9691], ["O", "4e", 0.307, 0.5697, 0.4965], ["O", "4e", 0.3903, 0.7342, 0.0788], ["O", "4e", 0.3995, 0.5835, 0.2314]]}}, "values": {"formation_energy_eV_per_atom": -1.487, "energy_above_hull_meV_per_atom": 0, "band_gap_eV": 4.32, "gap_is_direct": false, "least_direct_gap_eV": 4.34, "density_g_per_cm3": 2.78, "volume_Å3_per_atom": 11.97, "magnetic_order": "ferromagnetic", "kind_of_order_is_decided_in_this_method": false, "net_moment_μB_per_formula_unit": 5.0, "dimensions_of_bonding": 3, "is_polar": false, "nearest_neighbours_Å": {"H–O": 0.98, "S–O": 1.48, "Mn–O": 2.16, "Cs–O": 3.06}, "neighbours": {"Cs": "10 O at 3.06 to 3.67 Å [2 more O at 3.94 to 4.01 Å]", "Mn": "6 O (2 at 2.16, 2 at 2.20 and 2 at 2.22 Å) [MnO₆ octahedron, angles 87 to 93°]", "H1, H2, H4 and H5": "1 O at 0.98 Å, facing 1 O at 1.70 to 1.74 Å (O–H···O 168 to 176°)", "H3 and H6": "1 O at 0.98 Å, facing 1 O at 1.75 to 1.80 Å (O–H···O 169 to 170°)", "S": "4 O (2 at 1.48 and 2 at 1.49 Å)", "O1, O3 and O5": "2 H at 0.98 Å (104 to 109° apart), 1 Mn at 2.16 to 2.22 Å and 1 Cs at 3.29 to 3.67 Å", "O2 and O7": "1 S at 1.49 Å and 1 Cs at 3.06 to 3.12 Å", "O4": "1 S at 1.48 Å and 3 Cs (1 at 3.28, 1 at 3.36 and 1 at 3.50 Å)", "O6": "1 S at 1.48 Å and 2 Cs at 3.14 Å"}, "shortest_distances_of_other_pairs_Å": {"Cs–S": 3.75}, "lowest_mixture_of_other_formulas": [{"formula": "H2O", "space_group": "Cmc2_1", "share_of_atoms": 0.581, "formation_energy_eV_per_atom": -1.094, "structure_is_from": "the Materials Project"}, {"formula": "Cs2Mn2(SO4)3", "space_group": "P2_13", "share_of_atoms": 0.306, "formation_energy_eV_per_atom": -1.973, "structure_is_by_analogy": true}, {"formula": "Cs2SO4", "space_group": "Pnma", "share_of_atoms": 0.113, "formation_energy_eV_per_atom": -2.128, "structure_is_from": "the Materials Project"}], "energy_above_that_mixture_meV_per_atom": -7}, "measured": ["Measured at an unlisted temperature: a = 6.386 Å, b = 12.963 Å, c = 9.418 Å and β = 107.17° (Euler et al., Zeitschrift für Kristallographie - New Crystal Structures 218, 409, 2003; COD 8100507). The relaxed volume is 0.4% smaller. In the measured cell, the relaxed fractional coordinates put every atom but H within 0.05 Å of its measured place, and every H within 0.40 Å. A measured place of H is often rough, above all where it was found with X-rays, which hardly see H and put it too near the atom that it is bonded to.", "Measured: density 2.7375 g/cm³ (Tutton salt, 293 K).", "Measured: density 2.763 g/cm³ (Tutton salt, X-ray density)."], "notes_on_the_results": {"notes": ["DFT reaches this structure both by itself and after a learned potential has taken the relaxation's first steps. No distortion of lower symmetry was looked for, except any that an order of spins or orbitals brings, so the crystal may be unstable against one.", "The lowest orders that were compared lie within 1 meV per magnetic atom of each other, so in this method the crystal would order only below about 10 K, if at all, unless other pairs of spins couple more strongly.", "The relaxed crystal is itself among the listed phases, one from the Materials Project, and the Materials Project or the COD lists a sample in its space group.", "The magnetic order is undecided, since the lowest states are too close to rank with confidence.", "The gap depends on the order: in r²SCAN+U and on the same k-points, another state, with opposed spins and no net moment, has a gap that is 0.07 eV wider.", "Occupations of the d shells' natural orbitals, out of 1 for each spin, with U = 1.7 eV on Mn: Mn, majority 1.00 × 3, 0.99 × 2 and minority 0.08, 0.07, 0.02 × 2, 0.01.", "The band gap is indirect, from the zone-boundary point k = (0.5, 0, 0) to Γ. Both edges of the gap belong to the majority spin. The least direct gap within one spin lies at Γ. Here k is in the reciprocal axes of the conventional cell."]}, "run_times": {"relaxation_and_ground_state": ["The learned potential PET-OMat, first guess at the structure, which DFT may not use (62 atoms): 24 s on 4 vCPUs (AMD EPYC).", "r²SCAN+U single point, 12 runs (spin-polarised): from 7 s (62 atoms, 12 k-points, light settings) to 57 s (62 atoms, 63 k-points) on 16 vCPUs (AMD EPYC), summing to 4.5 min.", "r²SCAN+U relaxation, 2 runs (62 atoms, 12 k-points, spin-polarised): 25 s (5 steps) and 37 s (6 steps) on 16 vCPUs (AMD EPYC).", "r²SCAN+U single point with band energies, 2 runs (62 atoms, 63 k-points, spin-polarised): 62 s (bands at 20 k-points) and 1.9 min (bands at 70 k-points) on 16 vCPUs (AMD EPYC).", "Together these used 2.3 vCPU-hours."]}}